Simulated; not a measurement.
{"formula": "TiPt3", "space_group": "P6_3/mmc", "property": "shifts of the vibrations at Γ with pressure", "method": {"name": "harmonic modes at Γ, from force constants by perturbation theory in r²SCAN, in cells with 2% less and more volume, with the shape and atoms relaxed", "program": "The DFT code, with our own scripts for the modes and their slopes", "known_error": "In our only test on a metal, Sb, the slope was nearly twice the measured one, while in 14 insulators without moments, half of 62 measured slopes, all under 10 cm⁻¹ per GPa, were met within 0.4."}, "notes": ["A Grüneisen parameter is −d ln ν/d ln V, and a slope is that times the frequency over the bulk modulus, both at zero pressure and 0 K.", "Under 50 cm⁻¹ neither a Grüneisen parameter nor a slope counts as a value, since a small error in the forces can change them much.", "In our tests, two codes' Grüneisen parameters differed by up to 0.15 for lines above 170 cm⁻¹, and mostly by up to 0.4 for those from 90 to 150, and none under 90 was compared. For a line near 90 cm⁻¹ that pressure softens fast, they were −5.9 and −4.4.", "In our tests on 20 non-magnetic metals in r²SCAN, 1.5 times the k-points along each axis changed the highest line's Grüneisen parameter by 3% or less in 18, and by 10 and 14% in the other two.", "The k-points can move a metal's low modes far: in our tests a denser mesh raised one by half in one metal, and made a large imaginary one real in another.", "The values leave out spin–orbit coupling."], "caution": "Some of these results are doubtful; see the notes after them.", "structure": {"cell": {"a": 5.552, "c": 9.034}, "sites": [["Ti", "2a", 0, 0, 0], ["Ti", "2c", "1/3", "2/3", 0.25], ["Pt", "6g", 0.5, 0, 0], ["Pt", "6h", 0.8332, 0.6664, 0.25]], "relaxed_in": "r²SCAN", "starting_structure": "a calculated one from the Materials Project"}, "values": {"highest_mode_slope_cm-1_per_GPa": 2.0, "highest_mode_gruneisen_parameter": 2.1, "least_gruneisen_parameter_of_modes_from_50_cm-1": 1.9, "modes": [{"frequency_cm-1": 50, "symmetry": "E2u", "allowed_in": "neither Raman nor infrared", "gruneisen_parameter": null, "slope_cm-1_per_GPa": null, "kinetic_energy_and_motion": "Pt 99%"}, {"frequency_cm-1": 64, "symmetry": "B1u", "allowed_in": "neither Raman nor infrared", "gruneisen_parameter": 2.4, "slope_cm-1_per_GPa": 0.6, "kinetic_energy_and_motion": "Pt 100%"}, {"frequency_cm-1": 75, "symmetry": "E2g", "allowed_in": "Raman", "gruneisen_parameter": 1.9, "slope_cm-1_per_GPa": 0.6, "kinetic_energy_and_motion": "Pt 99%"}, {"frequency_cm-1": 76, "symmetry": "E1u", "allowed_in": "infrared", "gruneisen_parameter": 3.0, "slope_cm-1_per_GPa": 0.9, "kinetic_energy_and_motion": "Pt 100%"}, {"frequency_cm-1": 80, "symmetry": "A1u", "allowed_in": "neither Raman nor infrared", "gruneisen_parameter": 3.2, "slope_cm-1_per_GPa": 1.0, "kinetic_energy_and_motion": "Pt 100%"}, {"frequency_cm-1": 88, "symmetry": "A2g", "allowed_in": "neither Raman nor infrared", "gruneisen_parameter": 2.8, "slope_cm-1_per_GPa": 0.9, "kinetic_energy_and_motion": "Pt 100%"}, {"frequency_cm-1": 107, "symmetry": "E2u", "allowed_in": "neither Raman nor infrared", "gruneisen_parameter": 1.9, "slope_cm-1_per_GPa": 0.8, "kinetic_energy_and_motion": "Pt 97%"}, {"frequency_cm-1": 107, "symmetry": "E1u", "allowed_in": "infrared", "gruneisen_parameter": 2.5, "slope_cm-1_per_GPa": 1.0, "kinetic_energy_and_motion": "Pt 98%"}, {"frequency_cm-1": 111, "symmetry": "E2u", "allowed_in": "neither Raman nor infrared", "gruneisen_parameter": 3.0, "slope_cm-1_per_GPa": 1.3, "kinetic_energy_and_motion": "Pt 97%"}, {"frequency_cm-1": 112, "symmetry": "B1u", "allowed_in": "neither Raman nor infrared", "gruneisen_parameter": 2.6, "slope_cm-1_per_GPa": 1.1, "kinetic_energy_and_motion": "Pt 100%"}, {"frequency_cm-1": 125, "symmetry": "E1u", "allowed_in": "infrared", "gruneisen_parameter": 2.6, "slope_cm-1_per_GPa": 1.3, "kinetic_energy_and_motion": "Pt 62%, Ti 38%"}, {"frequency_cm-1": 126, "symmetry": "B2u", "allowed_in": "neither Raman nor infrared", "gruneisen_parameter": 2.4, "slope_cm-1_per_GPa": 1.2, "kinetic_energy_and_motion": "Pt 99%"}, {"frequency_cm-1": 126, "symmetry": "E1g", "allowed_in": "Raman", "gruneisen_parameter": 2.6, "slope_cm-1_per_GPa": 1.3, "kinetic_energy_and_motion": "Pt 100%"}, {"frequency_cm-1": 128, "symmetry": "A2u", "allowed_in": "infrared", "gruneisen_parameter": 2.8, "slope_cm-1_per_GPa": 1.4, "kinetic_energy_and_motion": "Pt 53%, Ti 47%"}, {"frequency_cm-1": 139, "symmetry": "B1g", "allowed_in": "neither Raman nor infrared", "gruneisen_parameter": 2.4, "slope_cm-1_per_GPa": 1.3, "kinetic_energy_and_motion": "Pt 99%"}, {"frequency_cm-1": 142, "symmetry": "E2g", "allowed_in": "Raman", "gruneisen_parameter": 2.2, "slope_cm-1_per_GPa": 1.2, "kinetic_energy_and_motion": "Pt 92%"}, {"frequency_cm-1": 146, "symmetry": "E1u", "allowed_in": "infrared", "gruneisen_parameter": 2.8, "slope_cm-1_per_GPa": 1.6, "kinetic_energy_and_motion": "Pt 68%, Ti 32%"}, {"frequency_cm-1": 159, "symmetry": "E2u", "allowed_in": "neither Raman nor infrared", "gruneisen_parameter": 2.6, "slope_cm-1_per_GPa": 1.6, "kinetic_energy_and_motion": "Pt 55%, Ti 45%"}, {"frequency_cm-1": 161, "symmetry": "A2u", "allowed_in": "infrared", "gruneisen_parameter": 4.4, "slope_cm-1_per_GPa": 2.8, "kinetic_energy_and_motion": "Ti 89%"}, {"frequency_cm-1": 173, "symmetry": "E2u", "allowed_in": "neither Raman nor infrared", "gruneisen_parameter": 3.88, "slope_cm-1_per_GPa": 2.6, "kinetic_energy_and_motion": "Pt 53%, Ti 47%"}, {"frequency_cm-1": 173, "symmetry": "B2u", "allowed_in": "neither Raman nor infrared", "gruneisen_parameter": 2.41, "slope_cm-1_per_GPa": 1.6, "kinetic_energy_and_motion": "Pt 94%"}, {"frequency_cm-1": 175, "symmetry": "A2u", "allowed_in": "infrared", "gruneisen_parameter": 3.93, "slope_cm-1_per_GPa": 2.7, "kinetic_energy_and_motion": "Ti 52%, Pt 48%"}, {"frequency_cm-1": 175, "symmetry": "E1u", "allowed_in": "infrared", "gruneisen_parameter": 3.77, "slope_cm-1_per_GPa": 2.6, "kinetic_energy_and_motion": "Pt 64%, Ti 36%"}, {"frequency_cm-1": 180, "symmetry": "E1u", "allowed_in": "infrared", "gruneisen_parameter": 3.68, "slope_cm-1_per_GPa": 2.6, "kinetic_energy_and_motion": "Ti 85%, Pt 15%"}, {"frequency_cm-1": 181, "symmetry": "E2g", "allowed_in": "Raman", "gruneisen_parameter": 3.79, "slope_cm-1_per_GPa": 2.7, "kinetic_energy_and_motion": "Ti 90%"}, {"frequency_cm-1": 189, "symmetry": "A1g", "allowed_in": "Raman", "gruneisen_parameter": 2.46, "slope_cm-1_per_GPa": 1.8, "kinetic_energy_and_motion": "Pt 100%"}, {"frequency_cm-1": 196, "symmetry": "B2u", "allowed_in": "neither Raman nor infrared", "gruneisen_parameter": 2.38, "slope_cm-1_per_GPa": 1.8, "kinetic_energy_and_motion": "Pt 99%"}, {"frequency_cm-1": 197, "symmetry": "A2u", "allowed_in": "infrared", "gruneisen_parameter": 2.6, "slope_cm-1_per_GPa": 2.0, "kinetic_energy_and_motion": "Pt 95%"}, {"frequency_cm-1": 223, "symmetry": "B2u", "allowed_in": "neither Raman nor infrared", "gruneisen_parameter": 2.71, "slope_cm-1_per_GPa": 2.4, "kinetic_energy_and_motion": "Ti 93%"}, {"frequency_cm-1": 245, "symmetry": "B1g", "allowed_in": "neither Raman nor infrared", "gruneisen_parameter": 2.1, "slope_cm-1_per_GPa": 2.0, "kinetic_energy_and_motion": "Ti 99%"}], "bulk_modulus_GPa": 258, "percent_change_of_axes_for_1_percent_of_volume": {"a": 0.34, "c": 0.33}}, "ground_state": {"method": "r²SCAN", "program": "dft", "energy_above_hull_meV_per_atom": 0, "magnetic_order": "none"}, "notes_on_the_results": {"notes": ["If it's really a metal, free electrons largely hide the infrared lines.", "A separate calculation of its harmonic spectrum, by frozen waves, found no imaginary mode at its own wavevectors."]}, "run_times": {"this_property": ["r²SCAN relaxation in a fixed cell, 5 runs (16 atoms, 486 k-points): from 20 s (1 step) to 27 s (2 steps) on 16 vCPUs (Intel Xeon), summing to 2.0 min.", "r²SCAN DFPT Γ-point phonons with their ground state, 3 runs (16 atoms, 486 k-points): 88 min to 1.9 h each on 16 vCPUs (Intel Xeon), summing to 5.0 h.", "Together these used 80 vCPU-hours."]}}